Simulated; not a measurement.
{"formula": "Sr2GaGeSe5", "space_group": "Cmc2_1", "property": "band gap", "method": {"name": "HSE06, without phonons or spin–orbit coupling", "program": "dft", "known_error": "In our tests HSE06 left no gap in two magnets that are measured to have one of about 1 eV or more."}, "notes": ["The calculation keeps the crystal's symmetry, so it could miss a gap that needs orbitals or charges to order, or atoms to pair."], "caution": "Some of these results are doubtful; see the notes after them.", "structure": {"cell": {"a": 3.999, "b": 18.629, "c": 12.335}, "sites": [["Sr", "4a", 0, 0.1113, 0], ["Sr", "4a", 0, 0.1235, 0.3791], ["Ga", "4a", 0, 0.4339, 0.2341], ["Ge", "4a", 0, 0.2251, 0.6567], ["Se", "4a", 0, 0.0453, 0.6253], ["Se", "4a", 0, 0.2786, 0.0136], ["Se", "4a", 0, 0.3106, 0.305], ["Se", "4a", 0, 0.3546, 0.6861], ["Se", "4a", 0, 0.4978, 0.4001]], "relaxed_in": "r²SCAN+rVV10", "starting_structure": "a calculated one from the Alexandria database"}, "values": {"band_gap_eV": 0.0, "sizes_of_the_largest_moments_within_atomic_spheres_μB": {"Se": 0.13, "Ge": 0.1}}, "ground_state": {"method": "r²SCAN+rVV10", "program": "dft", "energy_above_hull_meV_per_atom": 79, "band_gap_eV": 0.0, "magnetic_order": "ferromagnetic", "kind_of_order_is_decided_in_this_method": false}, "notes_on_the_results": {"notes": ["Neither spin has a gap at the Fermi level in HSE06.", "HSE06's run for the gap ends with other moments than the ground state's: the net moment per formula unit goes from 0.28 to 0.61 μB.", "The remaining notes are on the crystal's structure and ground state.", "The magnetic order is undecided, since the lowest states are too close to rank with confidence. DFT often gives a metal weak moments that the real one lacks, so this one's may not be real."]}, "run_times": {"this_property": ["HSE06 single point with band energies (18 atoms, 60 k-points, bands at 11 k-points, spin-polarised): 2.4 min on 32 vCPUs (AMD EPYC)."]}}